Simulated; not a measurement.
{"formula": "CsCuAmS3", "space_group": "Cmcm", "property": "Bader charges", "method": {"name": "r²SCAN+rVV10, with Bader's analysis of the density", "program": "our DFT code", "known_error": "In our tests on over 100 crystals, our DFT code's and VASP's mean charges of an element differed by 0.01 e in the median, and by about 0.3 e at most, in perchlorates, where our DFT code's match a calculation with all the electrons."}, "notes": ["A Bader charge is not an oxidation state: in a salt it's usually smaller, and in an alloy it also counts how the atoms share the space.", "Our own script averages the atoms' charges, and gives any maximum of the density on a bond between two like atoms of a non-metal or metalloid to those atoms.", "Electrons between the atoms, as in an electride, count as an atom's unless the density has a maximum there.", "The values leave out spin–orbit coupling.", "The remaining notes are on the crystal's structure and ground state.", "Nearly all the compounds of Am from which the hull is built are copies of like elements' compounds, so a missing competing phase is likelier than usual.", "A partly filled 5f shell has several states in r²SCAN, and a calculation can end in one that is up to 0.1 eV per atom above the lowest, with another gap and another ranking of the magnetic orders. In our tests against measurement, r²SCAN bound trivalent americium too weakly, by about 0.8 eV for each Am atom, and tetravalent by 0.4. So it can make americium divalent where it really isn't.", "The ground state's moments on americium are the spins alone, without the orbital moments that spin–orbit coupling brings. In trivalent americium, the usual kind, the orbital moment cancels the spin, so americium may really have no moment.", "r²SCAN puts the filled 5f levels of americium too high and the empty ones too low, which can close a gap, and then makes its magnetic order unreliable.", "r²SCAN+rVV10 can give a metal moments that are too large, or that the real one lacks, and can choose the wrong order."], "caution": "The crystal's structure or ground state is in some doubt; see the notes after the results.", "values": {"mean_charges_e": {"Cs": 0.81, "Cu": 0.52, "Am": 1.75, "S": -1.03}, "mean_basin_volumes_Å3": {"Cs": 35.9, "Cu": 13.3, "Am": 18.6, "S": 29.3}}, "structure": {"cell": {"a": 3.98, "b": 15.099, "c": 10.357}, "sites": [["Cs", "4c", 0, 0.2623, 0.25], ["Cu", "4c", 0, 0.5397, 0.25], ["Am", "4a", 0, 0, 0], ["S", "4c", 0, 0.9517, 0.25], ["S", "8f", 0, 0.3844, 0.5611]], "relaxed_in": "r²SCAN+rVV10", "starting_structure": "a guess, made by putting other elements into another crystal's structure, with its cell estimated from like compounds, by learned potentials and a fit to DFT's volumes"}, "ground_state": {"method": "r²SCAN+rVV10", "program": "our DFT code", "energy_above_hull_meV_per_atom": 0, "magnetic_order": "ferromagnetic", "kind_of_order_is_decided_in_this_method": false}, "notes_on_the_results": {"notes": ["The remaining notes are on the crystal's structure and ground state.", "The magnetic order is undecided, since the lowest states are too close to rank with confidence."]}, "run_times": {"this_property": ["Our DFT code, r²SCAN+rVV10 single point with Bader charges (12 atoms, 320 k-points, spin-polarised): 96 s on 16 vCPUs (Intel Xeon)."]}}